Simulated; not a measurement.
{"formula": "Ni2AgZn3", "space_group": "P4/mmm", "property": "electric field gradients and quadrupole couplings", "method": {"name": "r²SCAN", "program": "our DFT code", "known_error": "In our tests on 74 crystals, 83 quadrupole couplings of various elements lay typically 10% from the measured ones, and within 25% four times in five, though small ones can be far off."}, "notes": ["The gradients are for atoms at rest. Vzz is the tensor's principal value of largest size. A coupling is the size of eQVzz/h, for the isotope's tabulated quadrupole moment Q (Stone, IAEA, INDC(NDS)-0833, 2021). A site's number counts its element's sites in the structure's order.", "The gradient at Ni is less sure than the known error says. In our repeats of gradients over 0.3 × 10²¹ V/m² that passed our other checks, our DFT code's and VASP's sizes differed by over a quarter at 17 of 48 sites of Ni and 12 of 44 of Ir, against 4% of all others."], "caution": "Some of these results are doubtful; see the notes after them.", "structure": {"cell": {"a": 2.736, "c": 10.342}, "sites": [["Ni", "2g", 0, 0, 0.3493], ["Ag", "1a", 0, 0, 0], ["Zn", "1d", 0.5, 0.5, 0.5], ["Zn", "2h", 0.5, 0.5, 0.1988]], "relaxed_in": "r²SCAN", "starting_structure": "a calculated one from the Alexandria database"}, "values": {"sites": {"Ni": {"Vzz_1e21_V_per_m2": 0.49, "asymmetry": 0.0, "isotope": "61Ni", "quadrupole_coupling_size_MHz": 1.92, "highest_NQR_line_MHz": 0.958}, "Ag": {"Vzz_1e21_V_per_m2": 4.66, "asymmetry": 0.0}, "Zn1": {"Vzz_1e21_V_per_m2": -0.39, "asymmetry": 0.0, "Vzz_axis": "along c", "isotope": "67Zn", "quadrupole_coupling_size_MHz": 1.16, "highest_NQR_line_MHz": 0.347}, "Zn2": {"Vzz_1e21_V_per_m2": -0.38, "asymmetry": 0.0, "Vzz_axis": "along c", "isotope": "67Zn", "quadrupole_coupling_size_MHz": 1.11, "highest_NQR_line_MHz": 0.332}}}, "ground_state": {"method": "r²SCAN", "program": "our DFT code", "energy_above_hull_meV_per_atom": 19, "magnetic_order": "none"}, "notes_on_the_results": {"notes": ["At Zn2, a coarser mesh of k-points changes the gradient by 14%.", "At Ni and Ag, a coarser mesh of k-points may change the gradient by up to a quarter, or by 0.04 × 10²¹ V/m² where it is small."]}, "run_times": {"this_property": ["Our DFT code, r²SCAN single point with electric field gradients (6 atoms, 5,120 k-points): 10 s on 16 vCPUs (AMD EPYC).", "Our DFT code, r²SCAN single point with electric field gradients (6 atoms, 2,312 k-points): 22 s on 4 vCPUs (AMD EPYC).", "Together these used 4.1 vCPU-minutes."]}}